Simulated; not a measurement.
{"formula": "C26H28CoN2O10", "space_group": "P-1", "property": "magnetic ground state among collinear orders", "method": {"name": "r²SCAN+rVV10", "program": "dft", "known_error": "On insulators without a U in our tests, it told rightly whether a magnet has a net moment or is an antiferromagnet in 124 of 135, missed measured ordered moments by 0.4 μB on average, and gave an order to 9 of 22 that really have none. Its competing phases and elements may have used any of our builds. Put on one zero, their energies agreed within 0.13 meV per atom in nine of ten, but about one magnetic run in fifty ended in another state."}, "notes": ["The moments are spins alone, and a site's is that within a sphere whose radius is about 0.4 of its atom's shortest bond.", "Without a U, the gap in r²SCAN+rVV10 of a compound with moments on an open d shell can be several times too narrow."], "caution": "Some of these results are doubtful; see the notes after them.", "values": {"magnetic_order": "ferromagnetic", "kind_of_order_is_decided_in_this_method": false, "net_moment_μB_per_formula_unit": 3.0, "magnetisation_T": 0.061, "site_moments_μB": {"N": 0.03, "Co": 2.61}, "list_of_orders": [{"order": "spins opposed in all of the Co–Co pairs at 6.19 Å, all at 6.87 Å and all at 15.33 Å", "energy_meV_per_magnetic_atom": -0.2}, {"order": "spins opposed in all of the Co–Co pairs at 6.19 Å, all at 6.87 Å and none at 15.33 Å", "energy_meV_per_magnetic_atom": -0.2}, {"order": "spins opposed in all of the Co–Co pairs at 6.19 Å, none at 6.87 Å and all at 15.33 Å", "energy_meV_per_magnetic_atom": -0.1}, {"order": "spins opposed in all of the Co–Co pairs at 6.19 Å, none at 6.87 Å and none at 15.33 Å", "energy_meV_per_magnetic_atom": -0.1}, {"order": "parallel spins", "energy_meV_per_magnetic_atom": 0}]}, "structure": {"cell": {"a": 6.194, "b": 6.866, "c": 15.363, "alpha": 98.64, "beta": 95.66, "gamma": 115}, "sites": [["N", "2i", 0.1808, 0.1291, 0.1326], ["H", "2i", 0.0003, 0.6336, 0.3078], ["H", "2i", 0.0557, 0.1349, 0.3408], ["H", "2i", 0.1375, 0.9479, 0.8194], ["H", "2i", 0.1047, 0.6784, 0.9364], ["H", "2i", 0.1477, 0.6782, 0.4682], ["H", "2i", 0.1537, 0.337, 0.9233], ["H", "2i", 0.1424, 0.181, 0.5884], ["H", "2i", 0.2702, 0.7869, 0.0314], ["H", "2i", 0.2641, 0.6954, 0.749], ["H", "2i", 0.3023, 0.5793, 0.5811], ["H", "2i", 0.299, 0.2339, 0.7505], ["H", "2i", 0.3803, 0.2867, 0.9318], ["H", "2i", 0.3838, 0.8651, 0.599], ["H", "2i", 0.483, 0.7819, 0.9031], ["Co", "1a", 0, 0, 0], ["C", "2i", 0.0563, 0.1099, 0.1999], ["C", "2i", 0.1639, 0.1546, 0.2887], ["C", "2i", 0.187, 0.6705, 0.3309], ["C", "2i", 0.2409, 0.6648, 0.1713], ["C", "2i", 0.2703, 0.6956, 0.4211], ["C", "2i", 0.3384, 0.6935, 0.2681], ["C", "2i", 0.3313, 0.2249, 0.6123], ["C", "2i", 0.4115, 0.2208, 0.309], ["C", "2i", 0.4211, 0.2033, 0.1527], ["C", "2i", 0.4186, 0.2519, 0.7021], ["C", "2i", 0.4558, 0.744, 0.5992], ["C", "2i", 0.4583, 0.7504, 0.7607], ["C", "2i", 0.4874, 0.2548, 0.5504], ["O", "2i", 0.0132, 0.5727, 0.1469], ["O", "2i", 0.199, 0.8209, 0.978], ["O", "2i", 0.2431, 0.28, 0.96], ["O", "2i", 0.3918, 0.7379, 0.1208], ["O", "2i", 0.3882, 0.2325, 0.4644]], "relaxed_in": "r²SCAN+rVV10", "starting_structure": "a measured one from the Crystallography Open Database"}, "ground_state": {"method": "r²SCAN+rVV10", "program": "dft", "energy_above_hull_meV_per_atom": 168}, "notes_on_the_results": {"notes": ["By their coarse meshes of k-points, the list's energies can be several meV off.", "The lowest orders that were compared lie within 1 meV per magnetic atom of each other, so in this method the crystal would order only below about 10 K, if at all, unless other pairs of spins couple more strongly.", "The magnetic order is undecided, since the lowest states are too close to rank with confidence. One of them has opposed spins and no net moment, and the values are for another.", "No state is clearly lower than this one, of those found from nine collinear starts. The list's distances and energies, per Co, are from rougher runs with fewer k-points, on the structure relaxed from parallel spins. With the full k-points, and relaxed only where that promised a gain, the best other state lies 0.2 meV per Co lower. That is so slight that parallel spins are shown by convention. The list leaves out further states, from 0.0 up.", "Other spin states of Co were relaxed from the one that is given, of a net 3 μB per Co, with any net moment held. They kept its symmetry, so another distortion could lower them. The state of 1 μB lies 138 meV per Co higher."]}}